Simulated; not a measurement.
{"subject": "A step of wet etching: the Ge–H bond of GeH₃–H, attacked in water by F⁻ with NH₄⁺, with 3 further water molecules", "context": "The molecule can be a dissolved product of etching. The etchant is met in ammonium fluoride. Clusters and etchants are crossed systematically, so this needn't be a workable etch, and one step's rate isn't a film's etch rate.", "cluster_smiles": "[GeH3:1][H:2]", "etchant_smiles": "[F-:3].[NH4+]", "numbered_atoms": "1 is the centre, 2 leaves it, and 3 or an atom like it attacks. Protons on N, O, S and halogens are free to move, so the names are of the starting forms.", "total_charge": 0, "method": {"search": "A learned potential (OrbMol-v2), with a correction for the solvent that we fitted to DFT, searched at random for the complexes, intermediates and saddles, with protons passing directly or by way of the other molecules. It kept only paths on which the named etchant breaks the named bond, though a water may bind the centre too, and which leave the cluster's other bonds whole. So an attack by another of the molecules, on another bond or on a capping group may be faster. Most of that search ran on a quicker network that we taught to copy the potential, which then refined the lowest. All structures are closed shells, so no path by way of radicals, or of the solid's own electrons and holes, was searched.", "structures_and_vibrations": "B3LYP-D4 in PySCF, in a C-PCM continuum of water with SMD's radii (but at least 2 Å for metals), then converged the lowest candidates, followed each saddle downhill to both its ends by relaxations in short steps, and gave the vibrations, by differences of its forces. Its basis is def2-SVP on H to F, and def2-TZVP on heavier atoms without the main groups' f functions, with diffuse functions on N, chalcogens and halogens. Every structure, vibration and energy here is from DFT or beyond. ", "energies": "Final energies are single points by PySCF, in the def2-TZVPD basis with density fitting, in SMD's continuum of water at 25 °C, with SMD18's radii for Br and I and at least 2 Å for each metal. Elements past Kr have def2's scalar-relativistic core potentials, and there is no other relativity, no spin–orbit coupling and no counterpoise correction. The second continuum is C-PCM, with 1.2 times the van der Waals radii (1.32 Å for H, and at least 2.4 Å for metals) and no surface tensions. The values in a vacuum are on the same structures. There most ions with two or more negative charges don't bind their last electrons, which only the basis holds in. CCSD(T) is a composite estimate of its basis limit in a vacuum, with ωB97M-V's solvation energy added: Hartree–Fock in quadruple zeta, MP2's correlation extrapolated from triple and quadruple zeta (both by PySCF), and Psi4's DLPNO-CCSD(T) less its local MP2 in triple zeta, with its normal cut-offs, but for a tight one on pairs and looser ones on triples. The bases are jun-cc-pV(n+d)Z for H, B to F and Al to Cl, cc-pwCVnZ for the d block, and aug-cc-pwCVnZ less its highest diffuse shell for the heavier p block, with core potentials from Cu on. The d block's outer cores and the heavier p block's d shells are correlated, and other cores are frozen. On 14 small reactions of ours, the local approximation was 0.014 eV (0.6% of their mean size) from canonical CCSD(T) on average, and at most 0.04 eV (3%), and bound every complex a little too weakly.", "charges_and_bond_orders": "Charges, Wiberg's bond orders (both in intrinsic atomic orbitals) and frontier levels are ωB97M-V's in SMD. Atoms are numbered by their lines in that point's own structure, and angles are in degrees.", "free_energies": "A free energy adds to each method's energy the zero-point and thermal terms of a rigid rotor and harmonic oscillator, with Grimme's free-rotor entropy for soft modes, at 1 mol/L. Each state is the lowest arrangement that was found for it, with no symmetry number or entropy of conformers, so values are for one bond. Changes of conformer and of hydrogen bonds, the moves of protons away from an intermediate's centre or within the reactants' and products' complexes, and a metal's uptake of water are all taken to be fast.", "barriers_and_rates": "The barrier is the largest rise in free energy along the path, from the separate reactants, their complex, or any intermediate that is reached before that rise's top. B3LYP-D4, with estimated thermal terms, judges which minima off the path are so reached. But where such a minimum seemed deep enough to raise the barrier, and its way in lay within about 30 kJ/mol of that top, ωB97M-V at 25 °C settles it for all methods. Every method's barrier is along the path that is lowest by ωB97M-V, which needn't be its own lowest. Rates are Eyring's, with no tunnelling or recrossing. The continuum is that of pure water at 25 °C at every temperature, which is a rough stand-in for a hot or concentrated bath, and its own entropy is counted in the energy. Bringing molecules together costs a gas's entropy here, so a barrier from the separate reactants probably grows too fast with temperature, by roughly 15 kJ/mol in 100 K, and these rates give no reliable activation energy."}, "known_errors": "These calculations missed their check against measurements, in every method. On 31 measured rates of molecules in water, ωB97M-V's barriers are 13 kJ/mol (17%) off on average, which is over a hundredfold in rate. It orders 49 of 53 clearly different pairs of molecules' rates rightly, but its differences are about as far off as the measured ones are large. Against 19 etch rates of Si, Ge and their compounds, each taken as one site's barrier, it's 27 kJ/mol (30%) off, and orders only 16 of 21 clear pairs rightly, so it doesn't predict selectivities. Its 22 activation energies are 30 kJ/mol (51%) too low on average. No molecule tested an oxidation, fluoride's attack on Si, or any bond of Si or Ge but Si–O, and nothing tested HfO₂, ZrO₂, a low-k film or any III–V compound but AlN. For bonds of Ge, ωB97M-V rightly makes SiGe slower than Si in TMAH, but with a barrier 40 kJ/mol (46%) too high. That of Ge in H₂O₂ is 57 (83%) too high, which wrongly makes it slower than Si there, though it really etches far faster. In our own tests, three new searches in place of the one, with an earlier and less thorough way of following them up, moved 102 barriers by 4 kJ/mol (6%) on average, 13 of them by over 10, and by at most 26. Converging and vibrating the structures again in a triple-zeta basis on every atom moved 21 smaller cases' barriers by 1.2 kJ/mol (1.4%) on average, and by at most 4. The forces leave out the grid's response. Adding it, on a finer grid, moved 34 structures' free energies by 0.3 kJ/mol on average (0.4% of a typical barrier), and by at most 3.", "separate_reactants": {"about": "The zero of every level is the cluster alone at 1 mol/L, and the etchant together with its waters at 1 mol/L, each in the continuum. That leaves out the coming together of F⁻ and NH₄⁺ from a dilute bath, whose free energy is −6 kJ/mol by ωB97M-V at 1 mol/L, from three waters round each. The etchant's waters are arranged as in a further search, for forms with fewer hydrogen bonds, whose softer vibrations lower the free energy. ", "cluster": {"centre": "Ge1", "centre's_charge": 0.4, "centre's_neighbours": [{"atoms": "Ge1–H2", "group": "H, which leaves", "length_ang": 1.539, "bond_order": 0.97, "charge": -0.1}, {"atoms": "Ge1–H3", "group": "H", "length_ang": 1.539, "bond_order": 0.97, "charge": -0.1, "angle_from_the_leaving_atom": 110}, {"atoms": "Ge1–H4", "group": "H", "length_ang": 1.539, "bond_order": 0.97, "charge": -0.1, "angle_from_the_leaving_atom": 109}, {"atoms": "Ge1–H5", "group": "H", "length_ang": 1.539, "bond_order": 0.97, "charge": -0.1, "angle_from_the_leaving_atom": 109}], "highest_filled_eV": -11.562, "lowest_empty_eV": 1.465}, "etchant_with_its_waters": {"molecules": "F⁻ + NH₄⁺ + 3 H₂O", "highest_filled_eV": -11.274, "imaginary_modes_counted_as_real_per_cm": ["50i", "33i", "23i", "15i"]}}, "mechanism": "direct: no adduct of the new group was found to lie on the path", "lowest_path_found": [{"point": "the reactants' complex", "molecules": "GeH₄ + F⁻ + NH₄⁺ + 3 H₂O", "free_energy_at_25_C_kJ_per_mol": {"ωB97M-V": 41.0, "PBE0-D3(BJ)": 36.5, "r²SCAN-D4": 39.5, "LC-ωPBE-D3(BJ)": 41.4, "CCSD(T)": 43.8, "ωB97M-V in C-PCM": 45.2}, "energy_without_thermal_terms_by_ωB97M-V_kJ_per_mol": -18.2, "centre": "Ge1", "centre's_charge": 0.38, "centre's_neighbours": [{"atoms": "Ge1–H2", "group": "H, which leaves", "length_ang": 1.539, "bond_order": 0.97, "charge": -0.09}, {"atoms": "Ge1–H8", "group": "H", "length_ang": 1.537, "bond_order": 0.97, "charge": -0.1, "angle_from_the_leaving_atom": 110}, {"atoms": "Ge1–H9", "group": "H", "length_ang": 1.539, "bond_order": 0.97, "charge": -0.1, "angle_from_the_leaving_atom": 109}, {"atoms": "Ge1–H10", "group": "H", "length_ang": 1.539, "bond_order": 0.97, "charge": -0.1, "angle_from_the_leaving_atom": 109}]}, {"point": "saddle 1", "what": "Between the two ends of its descents, Ge1–F3 forms, Ge1–H2 breaks and H14 moves from N4 to H2.", "unstable_mode_per_cm": "704i", "that_mode_mostly_changes": ["N4–H14", "H2–H14"], "free_energy_at_25_C_kJ_per_mol": {"ωB97M-V": 160.6, "PBE0-D3(BJ)": 150.3, "r²SCAN-D4": 144.9, "LC-ωPBE-D3(BJ)": 168.2, "CCSD(T)": 176.3, "ωB97M-V in C-PCM": 154.6}, "energy_without_thermal_terms_by_ωB97M-V_kJ_per_mol": 108.5, "centre": "Ge1", "centre's_charge": 0.73, "centre's_neighbours": [{"atoms": "Ge1–H2", "group": "H₂, which leaves", "length_ang": 1.965, "bond_order": 0.29, "charge": -0.22}, {"atoms": "Ge1–F3", "group": "F", "length_ang": 1.937, "bond_order": 0.4, "charge": -0.64, "hydrogen_bonds_accepted": 1, "angle_from_the_leaving_atom": 178}, {"atoms": "Ge1–H8", "group": "H", "length_ang": 1.529, "bond_order": 0.94, "charge": -0.1, "angle_from_the_leaving_atom": 87}, {"atoms": "Ge1–H9", "group": "H", "length_ang": 1.529, "bond_order": 0.94, "charge": -0.1, "angle_from_the_leaving_atom": 86}, {"atoms": "Ge1–H10", "group": "H", "length_ang": 1.531, "bond_order": 0.94, "charge": -0.09, "angle_from_the_leaving_atom": 84}], "other_changing_bonds": [{"atoms": "H2–H14", "length_ang": 0.953, "bond_order": 0.52}, {"atoms": "N4–H14", "length_ang": 1.435, "bond_order": 0.33}]}, {"point": "the products' complex", "molecules": "GeH₄OF⁻ + NH₄⁺ + H₂ + 2 H₂O", "free_energy_at_25_C_kJ_per_mol": {"ωB97M-V": 54.5, "PBE0-D3(BJ)": 60.6, "r²SCAN-D4": 51.4, "LC-ωPBE-D3(BJ)": 62.2, "CCSD(T)": 68.0, "ωB97M-V in C-PCM": 42.5}, "energy_without_thermal_terms_by_ωB97M-V_kJ_per_mol": 14.6, "centre": "Ge1", "centre's_charge": 0.82, "centre's_neighbours": [{"atoms": "Ge1–H2", "group": "H₂, which leaves", "length_ang": 3.831, "bond_order": 0, "charge": -0.0}, {"atoms": "Ge1–F3", "group": "F", "length_ang": 2.178, "bond_order": 0.25, "charge": -0.72, "hydrogen_bonds_accepted": 1}, {"atoms": "Ge1–O7", "group": "OH", "length_ang": 1.94, "bond_order": 0.55, "charge": -0.9, "hydrogen_bonds_accepted": 1}, {"atoms": "Ge1–H8", "group": "H", "length_ang": 1.531, "bond_order": 0.94, "charge": -0.12}, {"atoms": "Ge1–H9", "group": "H", "length_ang": 1.535, "bond_order": 0.93, "charge": -0.13}, {"atoms": "Ge1–H10", "group": "H", "length_ang": 1.534, "bond_order": 0.94, "charge": -0.12}]}], "barrier": {"at_25_C_kJ_per_mol": {"ωB97M-V": 160.6, "PBE0-D3(BJ)": 150.3, "r²SCAN-D4": 144.9, "LC-ωPBE-D3(BJ)": 168.2, "CCSD(T)": 176.3, "ωB97M-V in C-PCM": 154.6}, "range_over_the_methods_kJ_per_mol": 31.4, "that_range_as_percent_of_ωB97M-V's_barrier": 20, "by_ωB97M-V_it_runs": "from the separate reactants to saddle 1", "its_parts_by_ωB97M-V_kJ_per_mol": {"energy_in_a_vacuum": 9.6, "the_continuum": 98.9, "zero_point_energy": 1.6, "thermal_enthalpy": -4.5, "minus_T_times_entropy": 55.0}, "the_same_rise_by_the_structures'_B3LYP-D4_kJ_per_mol": 162.4}, "rates": [{"celsius": 25, "barrier_by_ωB97M-V_kJ_per_mol": 160.6, "log10_of_the_rate_per_second_with_1_mol_per_L_of_etchant_with_its_parts_together": {"ωB97M-V": -15.3, "PBE0-D3(BJ)": -13.5, "r²SCAN-D4": -12.6, "LC-ωPBE-D3(BJ)": -16.7, "CCSD(T)": -18.1, "ωB97M-V in C-PCM": -14.3}}, {"celsius": 80, "barrier_by_ωB97M-V_kJ_per_mol": 170.0, "log10_of_the_rate_per_second_with_1_mol_per_L_of_etchant_with_its_parts_together": {"ωB97M-V": -12.3, "PBE0-D3(BJ)": -10.8, "r²SCAN-D4": -10.0, "LC-ωPBE-D3(BJ)": -13.4, "CCSD(T)": -14.6, "ωB97M-V in C-PCM": -11.4}}], "net_reaction": {"about": "That bond's reaction with the neutral reagent, between separate molecules in the continuum with no explicit water, each at 1 mol/L but for water, which is pure. Against eight measured equilibria, ωB97M-V's net reactions are 28 kJ/mol (109%) too favourable for the four in which HF replaces a borate's OH, and 6 (47%) off on average for the rest. Against the NBS tables (Wagman et al., J. Phys. Chem. Ref. Data 11, Suppl. 2, 1982), ωB97M-V in SMD hydrates a lone HF 14 kJ/mol (43%) too weakly, and a water 4 kJ/mol (16%) too strongly, which by itself makes the side with HF too high.", "smiles": "F + [GeH4] >> [F][GeH3] + [H][H]", "free_energy_at_25_C_kJ_per_mol": {"ωB97M-V": -30.3, "PBE0-D3(BJ)": -22.2, "r²SCAN-D4": -33.8, "LC-ωPBE-D3(BJ)": -26.1, "CCSD(T)": -23.2, "ωB97M-V in C-PCM": -28.6}, "energy_without_thermal_terms_by_ωB97M-V_kJ_per_mol": -26.2}, "starts_in_the_search": 11350, "series": ["Ge–H, with H or SiH₃ on the centre, in which what changes is the number of SiH₃ groups on the centre", "Ge–H, with H or GeH₃ on the centre, in which what changes is the number of GeH₃ groups on the centre", "GeH₃–H with each etchant"], "structures_ang": {"the separate cluster": ["Ge 0.000 0.000 -0.001", "H 1.130 0.026 -1.045", "H -1.244 -0.674 -0.605", "H -0.348 1.440 0.415", "H 0.462 -0.792 1.236"], "the reactants' complex": ["Ge -0.306 1.871 1.608", "H -0.694 3.252 2.165", "F -0.359 -0.620 -2.094", "N -0.887 -1.747 0.201", "O 2.072 -0.177 -1.311", "O 1.769 -1.322 1.161", "O -1.864 1.514 -2.083", "H 0.685 2.040 0.445", "H -1.570 1.151 1.103", "H 0.346 1.033 2.722", "H -0.749 -1.322 -0.769", "H -1.177 -2.727 0.130", "H 0.026 -1.680 0.704", "H -1.599 -1.220 0.716", "H 1.156 -0.342 -1.679", "H 2.675 -0.658 -1.896", "H 1.973 -0.881 0.297", "H 1.755 -0.603 1.811", "H -1.282 0.706 -2.087", "H -1.970 1.729 -1.145"], "saddle 1": ["Ge 1.433 -1.203 0.052", "H 1.442 -0.814 1.978", "F 1.470 -1.616 -1.840", "N -0.303 0.658 2.681", "O -2.374 0.254 0.466", "O -0.856 1.654 -1.361", "O -0.225 -0.178 -3.301", "H 0.018 -1.743 0.256", "H 1.632 0.300 -0.155", "H 2.638 -2.088 0.378", "H 0.023 1.627 2.713", "H -0.634 0.401 3.613", "H -1.089 0.594 2.017", "H 0.746 -0.222 2.249", "H -1.838 0.737 -0.210", "H -2.146 -0.678 0.334", "H -0.016 1.825 -0.907", "H -0.617 1.028 -2.091", "H 0.259 0.200 -4.051", "H 0.436 -0.735 -2.821"], "the products' complex": ["Ge 0.571 0.397 1.774", "H -1.851 1.906 -0.782", "F 1.410 2.076 0.671", "N 1.029 1.288 -1.788", "O -0.419 -1.153 -1.711", "O -1.071 -2.561 0.551", "O -0.288 -1.108 2.645", "H -0.720 0.793 1.053", "H 1.644 -0.406 1.025", "H 0.998 1.172 3.027", "H 0.473 1.964 -2.322", "H 1.920 1.142 -2.272", "H 1.208 1.661 -0.801", "H -0.644 -1.646 -0.879", "H -0.044 -1.821 -2.303", "H 0.512 0.381 -1.736", "H -0.808 -2.060 1.379", "H -2.031 -2.677 0.617", "H 0.337 -1.600 3.199", "H -2.226 2.251 -1.348"]}, "run_times": ["search by a learned potential (OrbMol-v2) plus a model of solvation, 2 runs (15 to 20 atoms): 397 to 865 s each on 16 vCPUs (AMD EPYC).", "convergence of saddles, with the descents to their ends, by B3LYP-D4 in C-PCM water, in PySCF, 3 runs (20 atoms): 863 to 1,659 s each on 4 vCPUs (AMD EPYC).", "relaxation of the lowest candidates by B3LYP-D4 in C-PCM water, in PySCF, 7 runs (2 to 20 atoms): 12 to 491 s each on 4 vCPUs (AMD EPYC).", "vibrations by B3LYP-D4 in C-PCM water, in PySCF, 3 runs (20 atoms): 220 to 513 s each on 16 vCPUs (AMD EPYC).", "def2-TZVPD single points in PySCF, in four functionals in SMD water, and in ωB97M-V also in C-PCM and a vacuum, 10 runs (2 to 20 atoms): 5 to 336 s each on 4 vCPUs (AMD EPYC).", "search by a learned potential (OrbMol-v2) plus a model of solvation, 4 runs (2 to 5 atoms): 11 to 15 s each on 4 vCPUs (AMD EPYC).", "vibrations by B3LYP-D4 in C-PCM water, in PySCF, 5 runs (2 to 15 atoms): 4 to 250 s each on 4 vCPUs (AMD EPYC)."]}